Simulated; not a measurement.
{"formula": "InAsO4·H2O", "space_group": "P-1", "property": "band gap under pressure", "method": {"name": "r²SCAN, from cells of slightly less and more volume with the shape and atoms relaxed, at 0 K", "program": "dft", "known_error": "In our tests of r²SCAN on nine mostly stiff crystals without moments, the gap's dE/d ln V was on average 1.0 eV from the measured one and its dE/dP 7 meV per GPa, though a soft crystal's error per GPa can be many times that."}, "notes": ["The remaining notes are on the crystal's structure and ground state.", "The gap in r²SCAN is typically 20 to 30% too narrow, by our tests."], "values": {"gap_slope_with_pressure_meV_per_GPa": 31.8, "gap_slope_with_log_volume_eV": -1.54, "least_direct_gap_slope_with_log_volume_eV": -1.37, "hydrostatic_bulk_modulus_GPa": 48.6}, "structure": {"cell": {"a": 5.522, "b": 5.707, "c": 6.715, "alpha": 98.67, "beta": 94.57, "gamma": 107.32}, "sites": [["In", "2i", 0.1328, 0.2271, 0.219], ["H", "2i", 0.3927, 0.8622, 0.2608], ["H", "2i", 0.428, 0.8834, 0.7905], ["As", "2i", 0.2367, 0.3795, 0.7432], ["O", "2i", 0.0557, 0.262, 0.5194], ["O", "2i", 0.1453, 0.1522, 0.889], ["O", "2i", 0.1831, 0.6417, 0.8548], ["O", "2i", 0.4177, 0.0416, 0.2703], ["O", "2i", 0.4459, 0.5661, 0.2607]], "relaxed_in": "r²SCAN", "starting_structure": "a measured one from the Crystallography Open Database"}, "ground_state": {"method": "r²SCAN", "program": "dft", "energy_above_hull_meV_per_atom": 0, "band_gap_eV": 3.17, "magnetic_order": "none"}, "notes_on_the_results": {"notes": ["With 2% less and more volume (steps of 0.02 in ln V), and the shape and atoms relaxed, the pressure changes by +1.00 and −0.94 GPa, which is a bulk modulus of 48.6 GPa. Each 1% of volume changes a by 0.49%, b by 0.14% and c by 0.33%, and the angles too.", "The r²SCAN gap changes by +33 meV when squeezed and by −29 meV when stretched, so dE/d ln V is −1.54 eV and dE/dP is 31.8 meV per GPa.", "The least direct gap changes by +30 meV when squeezed and by −24 meV when stretched, so its dE/d ln V is −1.37 eV and its dE/dP is 28.2 meV per GPa."]}, "run_times": {"this_property": ["r²SCAN relaxation in a fixed cell, 11 runs (18 atoms, 216 k-points): from 22 s to 58 s (both of those: 5 steps) on 16 vCPUs, summing to 6.2 min.", "r²SCAN single point with band energies, 3 runs (18 atoms): from 10 s (48 k-points, bands at 85 k-points) to 14 s (60 k-points, bands at 85 k-points) on 16 vCPUs (AMD EPYC), summing to 36 s.", "Together these used 1.8 vCPU-hours."]}}